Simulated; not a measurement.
{"formula": "Bi12SnO20", "space_group": "I23", "property": "Pockels effect", "method": {"name": "r²SCAN perturbation theory for χ⁽²⁾, the Raman tensors, the Born charges and the vibrations at Γ, in a clamped cell at 0 K and at low optical frequency", "program": "The DFT code, with our own scripts for combining those by Veithen, Gonze and Ghosez's formula", "known_error": "In our tests on ten bulk crystals with gaps over 1.5 eV in r²SCAN, a main entry was typically 16% from the measured one and 0.6 to 1.3 times it, but three or four times off against films of AlN and GaN, and other entries were rougher."}, "notes": ["r is in Voigt's notation, with x, y and z along a, b and c. Symmetry gives the entries that aren't listed, and all change sign in the inverted crystal.", "Each largest value is over all polarisations of the light and directions of the field. The field's sense, which isn't given, is the one that makes r positive, and its parts' signs follow that.", "A field E changes the refractive index n by −n³rE/2.", "A direction in square brackets is a lattice vector's.", "The tests that give the known error had no compound of Bi.", "The values leave out spin–orbit coupling.", "The remaining notes are on the crystal's structure and ground state.", "With spin–orbit coupling a gap in r²SCAN is usually too narrow, so it needn't be nearer the real one than the gap without."], "caution": "The crystal's structure or ground state is in some doubt; see the notes after the results.", "values": {"largest_r_pm_per_V": 2.91, "largest_n3r_pm_per_V": 39.8, "largest_n3r_over_the_permittivity_along_the_field_pm_per_V": 1.01, "of_the_largest_r": {"light_polarised": "along [111]", "field": "along [111]", "electrons_part_pm_per_V": 0.43, "ions_part_pm_per_V": 2.48, "clamped_permittivity_along_the_field": 39.4, "vibrations_that_give_most": [{"frequency_cm-1": 219, "part_pm_per_V": 0.82, "kinetic_energy": "86% on O"}, {"frequency_cm-1": 46, "part_pm_per_V": -0.81, "kinetic_energy": "93% on Bi"}, {"frequency_cm-1": 107, "part_pm_per_V": 0.74, "kinetic_energy": "54% on Bi, 29% on Sn and 17% on O"}]}, "r_pm_per_V": {"r41": 2.52}, "electrons_parts_pm_per_V": {"r41": 0.38}, "ions_parts_pm_per_V": {"r41": 2.15}, "refractive_index": 2.392}, "structure": {"cell": {"a": 10.26}, "sites": [["Bi", "24f", 0.0153, 0.1767, 0.3198], ["Sn", "2a", 0, 0, 0], ["O", "8c", 0.1888, 0.1888, 0.1888], ["O", "8c", 0.3894, 0.3894, 0.3894], ["O", "24f", 0.0119, 0.3661, 0.7455]], "relaxed_in": "r²SCAN", "starting_structure": "a calculated one from the Materials Cloud three-dimensional crystals database, as copied in the data set Massive Atomic Diversity"}, "ground_state": {"method": "r²SCAN", "program": "dft", "energy_above_hull_meV_per_atom": 16, "magnetic_order": "none"}, "notes_on_the_results": {"notes": ["The electrons' response keeps r²SCAN's own gap, which is about 2.9 eV on its k-mesh, though a mesh can miss the band edges. The cell is clamped, as above its acoustic resonances, so the part that a piezoelectric strain adds is left out.", "The product n³r is largest for about the same light and field as r.", "The ratio of n³r to the clamped permittivity along the field is largest for about the same light and field as r.", "The remaining notes are on the crystal's structure and ground state.", "The ground state's band edges weren't searched for again with spin–orbit coupling, so its gap with that may be too wide.", "Without spin–orbit coupling, a wide gap in r²SCAN of an oxide of Bi is typically within about 10% of the measured edge of absorption."]}, "run_times": {"this_property": ["r²SCAN DFPT Raman tensors and χ⁽²⁾ with their ground state (33 atoms, 2×2×2 k-mesh, 3×3×3 k-mesh for the density and further k-points of its own for the field's response): 5.0 min on 16 vCPUs (AMD EPYC).", "r²SCAN DFPT Γ-point phonons, permittivity and Born charges with their ground state (33 atoms, 3×3×3 k-mesh, 3×3×3 k-mesh for the density and further k-points of its own for the field's response): 2.4 min on 16 vCPUs (AMD EPYC).", "Together these used 2.0 vCPU-hours."]}}